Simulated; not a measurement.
{"material": "amorphous HfO₂", "defect": "Y in place of Hf", "method": "These results are calculated by density functional theory, in the hybrid HSE06 unless a key names another functional. The film is modelled by 6 periodic cells, with no surface, which were chosen from 12 for a low energy and a wide gap. First the learned potential PET-MAD-S 1.6 quenched them from the melt at about 70 K/ps, with springs to keep hot anions from pairing. r²SCAN then aged each by keeping whichever of over 100 local disturbances lowered it, and r²SCAN+rVV10 relaxed it to zero stress. Plain r²SCAN then relaxed its atoms once more. Each site is a random Hf atom of a cell. The film only relaxes about the defect, and isn't melted or annealed with it, so an impurity that was there during growth may be bonded otherwise. Our plane-wave PAW DFT code relaxed each charge at fixed volume and spin, first in r²SCAN (500 eV) from distorted starts and from the neighbouring charges' structures, and then in HSE06 (450 eV) from the best of those, at Γ. Spin–orbit coupling and zero-point motion are left out. Charged cells have Kumagai and Oba's correction, and vertical levels that of Gake et al., both in our own code, with the film's dielectric constants from perturbation theory in r²SCAN, at Γ in one to three of its cells.", "known_error": "In our tests, mostly on vacancies, H and main-group guests in oxides and nitrides, a site's thermodynamic level in HSE06 moved by 0.05 eV in VASP at the same structures (root mean square), by 0.2 in a cell four times as large, and by 0.2 with 60% more starts, which moved a mean of six sites by 0.1. Most hardly moved, and a few by 1 eV or more. Those starts moved HSE06's vertical levels by 0.4 eV, and formation energies in both HSE06 and r²SCAN by 0.2, apart from two sites in Si₃N₄. Where we compared them, HSE06's gaps of such cells lay from about 1.5 eV under measured ones (SiO₂ and AlN) to about 1 over (Nb₂O₅), so whether a level near an edge is in a real film's gap isn't settled.", "check_against_measurements": "In HSE06, eleven vertical levels in amorphous oxides were 0.9 eV from measured absorption, photoemission and detrapping energies (root mean square), which misses our bar of 0.6, though an absorption also has the attraction that these leave out. The error in a change was 1.2 eV, against 2.1 for predicting none. HSE06's thermodynamic levels in two silicate glasses failed against redox potentials in melts: under 80% of pairs were in order, and changes were worse than predicting none. A melt compensates each charge and these cells don't, and the errors follow the defect's charge, by about 1 eV for each unit.", "definitions": "A level is the Fermi level at which two relaxed charges are equal in energy, whatever barrier lies between them. A vertical level keeps the atoms of its first charge, and has no attraction between electron and hole. Each method's edges are its own highest filled and lowest empty levels of the same cell with nothing added. They can be tail states, and they and the film's own traps can lie on the miscoordinated atoms that a fast quench leaves. U is the level at which a charge gains an electron less that at which it loses one. It is given only at sites where every carrier is on or beside the defect, and the spin on the Y changes in both steps with no bond between anions made or broken, so its mean needn't be the difference of the mean levels. A carrier counts as spread if under about half of it lies in a sphere of 15 atoms' volume. So small a cell can't hold a shallow, hydrogen-like state. A state with no unpaired electron is spin-restricted. Each method has its own state of each charge, which is the lowest that it found, except that one with a spread carrier has to be 0.7 eV lower to count, and one with a carrier trapped elsewhere 0.5 eV. Charges that weren't tried can be lower, as the film itself can trap further carriers. A bond is any contact within 0.45 Å of the covalent radii's sum that no third atom bridges at over 80°. Formation energies have the Fermi level at the method's own valence edge, and exchange atoms with hcp Y and hcp Hf. They leave out what the glass itself gained, where undoing the defect shows a gain. If the Y held all the change, its formal valence would be the charge plus 4. An atom's spin or share is that in its Voronoi cell.", "charges_tried": ["0", "−1"], "site": "6 of 6", "place_angstrom": [7.8, 1.91, 4.42], "bonds_of_the_Hf_that_was_there_in_r2scan": "O at 2.07, O at 2.11, O at 2.15, O at 2.15, O at 2.17, O at 2.25, O at 2.29 Å", "the_host_cells_atoms_by_number_of_bonds_in_r2scan": {"Hf": {"5": 1, "6": 12, "7": 19, "8": 4}, "O": {"2": 3, "3": 42, "4": 25, "5": 2}}, "structure_before_relaxing_made_from_the_r2scan_host": {"lattice_angstrom": [[11.318, 0.218, -0.187], [0.216, 10.967, -0.018], [-0.187, -0.018, 10.689]], "positions_angstrom": {"Hf1": [10.1, 7.27, 6.88], "Hf2": [10.08, 7.34, -0.16], "Hf3": [4.22, 4.71, 1.27], "Hf4": [3.18, 8.56, 7.41], "Hf5": [4.3, 5.72, 5.97], "Hf6": [0.74, 1.91, 9.26], "Hf7": [3.31, 7.65, 10.53], "Hf8": [9.92, 6.94, 3.65], "Hf9": [4.31, 1.42, 3.61], "Hf10": [8.03, 4.73, 6.18], "Hf11": [7.99, 10.23, 10.1], "Hf12": [1.18, 5.61, 9.34], "Hf13": [5.63, 3.45, 8.88], "Hf14": [8.94, 9.8, 5.06], "Hf15": [10.22, 3.78, 3.94], "Hf16": [-0.33, 9.79, 8.67], "Hf17": [8.78, 4.35, 9.51], "Hf18": [6.71, 10.39, 2.45], "Hf19": [6.57, 7.14, 8.35], "Hf20": [2.04, 3.28, 3.38], "Hf21": [1.45, 6.5, 2.17], "Hf22": [1.15, 5.49, 5.66], "Hf23": [7.9, 4.55, 2.11], "Hf24": [3.75, 8.6, 3.21], "Hf25": [6.62, 7.55, 4.53], "Hf26": [10.22, 2.08, 1.03], "Hf27": [1.9, 0.21, 1.03], "Hf28": [3.78, 1.9, 6.77], "Hf29": [4.54, -0.04, 9.56], "Hf30": [0.54, 1.5, 5.99], "Hf31": [6.94, 7.34, 1.05], "Hf32": [6.18, 10.42, 6.59], "Hf33": [1.08, 9.06, 5.13], "Hf34": [10.05, 9.96, 1.89], "Hf35": [8.76, 1.84, 7.6], "O36": [9.69, 5.17, 2.56], "O37": [3.11, 9.21, 5.15], "O38": [9.78, 5.43, 5.28], "O39": [1.72, 8.12, 3.36], "O40": [7.88, 0.41, 6.14], "O41": [3.01, 9.28, 1.21], "O42": [3.91, 9.16, 9.28], "O43": [-0.02, 0.03, 1.91], "O44": [1.46, 3.71, 9.03], "O45": [4.67, 6.93, 7.61], "O46": [5.22, 1.12, 5.49], "O47": [6.82, 5.11, 8.75], "O48": [8.09, 9.11, 1.48], "O49": [5.84, 8.35, 2.53], "O50": [0.67, 3.43, 5.29], "O51": [7.43, 2.56, 8.99], "O52": [6.85, 9.63, 4.55], "O53": [2.89, 4.73, 4.82], "O54": [10.83, 1.2, 7.48], "O55": [6.56, 8.44, 6.69], "O56": [8.64, 3.49, 0.59], "O57": [6.64, 10.46, 8.54], "O58": [4.18, 3.32, 2.84], "O59": [8.41, 6.46, 7.53], "O60": [6.31, 1.42, 3.07], "O61": [10.65, 7.96, 8.67], "O62": [4.65, 7.15, 4.48], "O63": [10.56, 7.67, 1.81], "O64": [8.84, 0.55, 0.82], "O65": [4.28, 10.51, 7.26], "O66": [7.81, 4.04, 4.18], "O67": [8.43, 6.07, 0.42], "O68": [6.09, 5.48, 1.71], "O69": [6.28, 10.68, 0.41], "O70": [13.85, 1.58, 2.38], "O71": [8.97, 2.56, 2.78], "O72": [8.68, 7.77, 5.19], "O73": [9.27, 3.87, 7.57], "O74": [4.69, 10.48, 3.01], "O75": [0.48, 5.53, 3.71], "O76": [0.31, 5.68, 7.47], "O77": [3.1, 5.57, 10.33], "O78": [8.67, 10.98, 3.39], "O79": [-0.68, 5.29, -0.74], "O80": [1.95, 1.55, 7.47], "O81": [4.43, 3.86, 7.11], "O82": [10.03, 2.55, 9.59], "O83": [2.17, 4.61, 1.87], "O84": [4.95, 3.51, 10.67], "O85": [4.87, 1.65, 8.45], "O86": [10.4, 9.15, 3.78], "O87": [9.76, 2.22, 5.3], "O88": [2.78, 1.97, 4.98], "O89": [3.51, 6.84, 1.9], "O90": [2.57, 6.8, 6.28], "O91": [0.65, 10.94, 4.84], "O92": [10.21, 9.42, -0.15], "O93": [1.0, 6.91, 0.3], "O94": [5.38, 7.29, 10.3], "O95": [8.98, 0.03, 8.69], "O96": [7.32, 2.83, 6.29], "O97": [11.37, 7.46, 5.24], "O98": [12.01, 2.19, 11.05], "O99": [2.2, 7.41, 8.86], "O100": [10.13, 9.39, 6.61], "O101": [0.15, 2.76, 2.81], "O102": [7.8, 8.15, 9.74], "O103": [3.03, 0.9, 10.38], "O104": [7.86, 6.76, 3.06], "O105": [1.33, 9.34, 7.2], "O106": [0.72, -0.22, 9.83], "O107": [6.39, 5.84, 5.77], "Y108": [7.8, 1.91, 4.42]}}, "gap_in_hse06_ev": 5.61, "gap_in_r2scan_ev": 4.49, "levels": [{"charges": "0/−1", "above_valence_edge_in_hse06_ev": 0.76, "below_conduction_edge_in_hse06_ev": 4.85, "above_valence_edge_in_r2scan_ev": 0.09, "notes_on_hse06": ["Here the spin changes on the atoms beside the Y, and hardly on the Y itself."]}], "vertical_levels": [{"from_charge": "0", "to_charge": "−1", "above_valence_edge_in_hse06_ev": 2.8, "below_conduction_edge_in_hse06_ev": 2.81}], "states_in_hse06": [{"charge": "0", "unpaired_electrons": 1, "carriers": "on or beside the defect", "lowest_of_the_charges_tried_at_fermi_levels": "below 0.76 eV", "formation_energy_in_r2scan_ev": 1.95, "bonds_of_the_added_Y": "O at 2.21, O at 2.23, O at 2.26, O at 2.29, O at 2.31, O at 2.42, O at 2.48, O at 2.48 Å", "atoms_with_most_spin": [{"atom": "O71", "spin": 0.56, "from_the_added_atom_angstrom": 2.2, "bonds": "Hf at 2.11, Hf at 2.15, Y at 2.23, Hf at 2.73 Å"}, {"atom": "O66", "spin": 0.39, "from_the_added_atom_angstrom": 2.3, "bonds": "Hf at 2.18, Hf at 2.22, Y at 2.31, Hf at 2.37 Å"}], "other_minima": [{"uncorrected_energy_over_this_in_hse06_ev": -0.44, "unpaired_electrons": 1, "carriers": "some trapped elsewhere in the film"}, {"uncorrected_energy_over_this_in_hse06_ev": 1.02, "unpaired_electrons": 1}], "unpaired_electrons_tried_in_either_method": [1], "starts": {"HSE06": 4, "r²SCAN": 9}, "largest_force_ev_per_angstrom": 0.03, "relaxed_positions_of_atoms_that_moved_over_0.15_angstrom": {"Hf10": [8.05, 4.77, 6.35], "Hf13": [5.74, 3.41, 8.78], "O51": [7.53, 2.56, 9.14], "O56": [8.86, 3.5, 0.72], "O60": [6.15, 1.36, 2.89], "O71": [8.64, 2.77, 2.97], "O84": [4.96, 3.6, 10.53], "O87": [9.73, 2.28, 5.46], "O96": [7.23, 2.95, 6.6], "O101": [0.0, 2.7, 2.86], "Y108": [7.44, 1.87, 4.62]}}, {"charge": "−1", "unpaired_electrons": 0, "lowest_of_the_charges_tried_at_fermi_levels": "above 0.76 eV", "formation_energy_in_r2scan_ev": 2.04, "correction_included_in_hse06_ev": 0.18, "bonds_of_the_added_Y": "O at 2.21, O at 2.27, O at 2.29, O at 2.29, O at 2.35, O at 2.40, O at 2.43, O at 2.62 Å", "unpaired_electrons_tried_in_either_method": [0], "starts": {"HSE06": 1, "r²SCAN": 8}, "largest_force_ev_per_angstrom": 0.013, "relaxed_positions_of_atoms_that_moved_over_0.15_angstrom": {"O60": [6.19, 1.36, 2.86], "O96": [7.26, 2.92, 6.49], "Y108": [7.59, 1.9, 4.47]}}]}